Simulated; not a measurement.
{"step": "IrCl(CO)* → IrCl* + CO*", "face": "Ir(111)", "about": "Part of a network of reactions for the thermal atomic layer deposition of Ir on itself. The slab was cut from the crystal at rev-vdW-DF2's lattice (a = 3.859 Å), and is 11.1 Å thick, with its lowest 67% of atoms held. In rev-vdW-DF2's tests of this slab with Cl, CO and an adatom, a finer k-mesh than the energies' moved an energy of adsorption by up to 0.02 eV (1.0%), a wider cell (where the site was the same) by 0.05 eV (2.3%), and more held layers by 0.06 eV (2.9%), where the percentages are of those energies' mean size.", "method": "Plane-wave PAW DFT in our DFT code. rev-vdW-DF2 made the structures and vibrations, from starts that learned potentials proposed, and r²SCAN+rVV10, optB88-vdW and RPBE are single points on those structures. optB88-vdW is close kin to rev-vdW-DF2, so their agreement shows little, and RPBE has no dispersion, so it binds large fragments too weakly. A star marks what is adsorbed. Each fragment is alone in its cell on a clean face, where a film that grows is crowded and rough. Energies are electronic, with no zero-point energy unless they say so. The slab is Ir96, with its lowest 64 atoms held, in a cell of 1.03 nm² by 27.5 Å, with a dipole correction. Its k-mesh is 2×2 shifted for structures and 3×3 shifted for energies, which are extrapolated from a Gaussian smearing of 0.2 eV. Each energy had a search for lower electronic states. rev-vdW-DF2's also tested for a magnet, and the other methods have spin only where it found one. Wavenumbers are with the slab held still, so by the reduced mass the stretch of a bond to one of its atoms is too low, by up to about half where that atom is much the lighter. Reactants and products are each at their lowest found, and apart, from runs that aren't among those timed here. Atoms count as bonded within 1.22 times the sum of their covalent radii plus 0.1 Å, and hollows of different stacking aren't told apart.", "search": "The learned potential PET-MAD began 18 scans and 40 guesses with the bonds half made, and refined the lowest, which it also tried at 24 other places. Another learned potential climbed from 32 copies of the lowest tops. DFT tried 1 of the lowest paths, and a lower one may exist. Moves between sites and conformers are taken to be faster than the step. One calculator jumped between all these structures, which is the likely cause of any warning on its trajectory's energy.", "known_errors": ["Against 15 barriers of small molecules on Ru, Rh, Ir and NiAl, derived from measurements (three are those of functionals that match molecular beams, one of them RPBE), the mean absolute error was 0.41 eV (46% of the mean size) in rev-vdW-DF2, 0.50 (55%) in r²SCAN+rVV10, 0.35 (39%) in optB88-vdW and 0.16 (18%) in RPBE. On average rev-vdW-DF2 put the 7 from the gas 0.56 eV (77%) too low, the 5 splittings on the surface 0.29 eV (31%) too low and the 3 recombinations 0.28 eV (22%) too high. In rev-vdW-DF2, 29 differences between them of over 0.2 eV (0.87 on average) were 58% off, and 86% had the right sign. So rev-vdW-DF2 missed our pass mark (0.2 eV and 25%, with differences under 50% off and 85% right in sign). RPBE met it. Trends between faces are barely tested. No measured case had a halogen, a precursor or a large ligand, or was on Mo or a silicide.", "In all 26 whole reactions that were checked against tabulated enthalpies (of metal halides, carbonyls and RuO₄), all four methods put the way from the gaseous precursor to the film too far uphill, by a mean 1.6 to 1.9 eV a molecule (47% to 57% of the mean size). Their spread doesn't show this error, and how it's shared among the steps is unknown.", "A random 162 steps were searched again on PET-MAD alone, about three times as hard and from another seed. In rev-vdW-DF2 its top was over 0.1 eV lower (about 14% of a typical barrier) in 24, and that much higher in 11. Only 10 of the lower ones were converged saddles that lead to the products, and those were at most 0.5 eV lower.", "As a test of the program alone, VASP made r²SCAN+rVV10 single points on the same structures for 1099 steps of smaller fragments without spin. Its barriers differed from our DFT code's by a mean 0.004 eV (0.6% of their mean size), and by at most 0.03."], "outcome": "The top is a saddle that was converged on DFT's forces, with a negative curvature along its mode. DFT relaxations from its two sides gave the structures before and after it. Those could stop at 0.05 eV/Å, so either may be a shelf and no true minimum.", "top_above_the_reactants_eV": {"rev-vdW-DF2": 0.41, "r²SCAN+rVV10": 0.46, "optB88-vdW": 0.37, "RPBE": 0.18, "range": "0.28 eV, 79% of their mean size (0.09 eV without RPBE)"}, "reaction_energy_eV": {"rev-vdW-DF2": -0.28, "r²SCAN+rVV10": -0.27, "optB88-vdW": -0.31, "RPBE": -0.58, "range": "0.31 eV, 86% of their mean size (0.04 eV without RPBE)", "signs": "agree"}, "rates": {"about": "By transition-state theory, at kT/h over the highest in free energy of the top and the two sides, with no tunnelling, diffusion or count of equivalent paths. Where two fragments meet, a constant is per site, and is to be multiplied by both coverages. The adsorbate's atoms vibrate harmonically on a rigid slab, with imaginary modes and those under 50 cm⁻¹ raised to that, which understates the entropy of what is loosely bound.", "°C": [200, 300, 400], "forward": {"rev-vdW-DF2_zero_point_change_to_the_top_eV": -0.01, "rev-vdW-DF2_prefactor_over_the_top_at_300_°C_per_s": "1.9e+13", "log10_rate_constant_per_s": {"rev-vdW-DF2": [9.0, 9.8, 10.3], "r²SCAN+rVV10": [8.5, 9.4, 10.0], "optB88-vdW": [9.4, 10.1, 10.6], "RPBE": [11.5, 11.8, 12.0], "range": [3.0, 2.4, 2.0], "range_without_RPBE": [0.9, 0.7, 0.6]}}, "backward": {"rev-vdW-DF2_zero_point_change_to_the_top_eV": -0.02, "rev-vdW-DF2_prefactor_over_the_top_at_300_°C_per_s": "3.3e+12", "log10_rate_constant_per_s": {"rev-vdW-DF2": [5.4, 6.6, 7.5], "r²SCAN+rVV10": [5.0, 6.3, 7.2], "optB88-vdW": [5.5, 6.8, 7.6], "RPBE": [4.6, 6.0, 7.0], "range": [0.9, 0.8, 0.6], "range_without_RPBE": [0.5, 0.5, 0.4]}}}, "in_rev-vdW-DF2": {"apart": {"IrCl(CO)*": "Ir to 3 Ir; C to 1 Ir; Cl to 1 Ir", "IrCl*": "Ir to 3 Ir", "CO*": "C to 1 Ir"}, "along_the_path": {"before": {"eV_against_the_top_on_the_structures_mesh": -0.38, "parting_Ir1–C2_Å": 2.0, "bonded": "Ir to 3 Ir; C to 1 Ir; Cl to 1 Ir"}, "top": {"eV_against_the_top_on_the_structures_mesh": 0.0, "parting_Ir1–C2_Å": 2.63, "bonded": "Ir to 4 Ir; C to 1 Ir"}, "after": {"eV_against_the_top_on_the_structures_mesh": -0.43, "parting_Ir1–C2_Å": 3.41, "bonded": "Ir to 3 Ir; C to 1 Ir"}}, "at_the_top": {"bonds_to_the_slab_Å": {"Ir1–Ir(s)": [2.44, 2.44, 2.92, 3.01], "C2–Ir(s)": [1.85]}, "own_bonds_Å": {"C2–O3": 1.16, "Ir1–Cl4": 2.19}, "bader_charge_e": -0.23, "bader_charges_e": {"Ir1": 0.26, "C2": 0.93, "O3": -1.08, "Cl4": -0.34}, "work_function_eV": {"clean": 5.75, "with_it": 5.85}, "d_band_centre_of_the_bonded_atoms_when_clean_eV": -2.13, "largest_move_of_a_slab_atom_Å": 0.31, "wavenumbers_cm-1": "83i 36 47 54 67 112 147 311 387 443 485 1958", "structure_Å": "Ir1 0.00 0.00 1.96; C2 -0.01 2.63 2.15; O3 -0.01 2.93 3.27; Cl4 -0.01 -1.32 3.72; Ir(s) 0.00 -2.30 0.02; Ir(s) -1.50 0.03 0.03; Ir(s) 1.50 0.01 0.04; Ir(s) 0.00 2.41 0.31"}}, "run_times": ["a search for a fragment's poses with the learned potential PET-MAD (100 atoms): 558 s on 16 vCPUs (AMD EPYC).", "a search for a step's saddles with the learned potential PET-MAD (100 atoms): 1,454 s on 16 vCPUs (AMD EPYC).", "rev-vdW-DF2 search for a saddle and its ends in our DFT code, with the learned potential PET-MAD choosing the steps (100 atoms): 1,051 s on 16 vCPUs (AMD EPYC).", "rev-vdW-DF2 relaxation of a slab in our DFT code (96 atoms): 58 s on 16 vCPUs (AMD EPYC).", "rev-vdW-DF2 single point on a slab in our DFT code, with a search for lower electronic states, 3 runs (96 to 100 atoms): 30 to 908 s each on 16 vCPUs (AMD EPYC).", "r²SCAN+rVV10 single point on a slab in our DFT code, with a search for lower electronic states, 2 runs (96 to 100 atoms): 206 to 356 s each on 16 vCPUs (AMD EPYC).", "optB88-vdW single point on a slab in our DFT code, with a search for lower electronic states, 2 runs (96 to 100 atoms): 52 to 109 s each on 16 vCPUs (AMD EPYC).", "RPBE single point on a slab in our DFT code, with a search for lower electronic states, 2 runs (96 to 100 atoms): 39 to 99 s each on 16 vCPUs (AMD EPYC).", "searches for saddles and their ends with a learned potential, and not DFT (100 atoms): 32 s on one shared H100.", "rev-vdW-DF2 force constants of an adsorbate by finite differences in our DFT code (100 atoms): 1,047 s on 16 vCPUs (AMD EPYC)."]}